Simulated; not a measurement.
{"formula": "SrCu3Cr4O12", "space_group": "Im-3", "property": "magnetic ground state among collinear orders", "method": {"name": "r²SCAN+U (U = 1 eV on Cr)", "program": "dft", "known_error": "On oxides and halides with a U in our tests, it told rightly whether a magnet has a net moment or is an antiferromagnet in 158 of 184, missed measured ordered moments by 0.3 μB on average, and gave an order to 10 of 11 that really have none. Its competing phases and elements may have used any of our builds. Put on one zero, their energies agreed within 0.13 meV per atom in nine of ten, but about one magnetic run in fifty ended in another state."}, "notes": ["The moments are spins alone, and a site's is that within a sphere whose radius is about 0.4 of its atom's shortest bond.", "r²SCAN binds monovalent Cu in oxides too weakly against divalent Cu and the metal, by about 0.1 eV for each Cu atom in our test against measurement. So it makes Cu₂O unstable against CuO and Cu, though the real one is stable."], "caution": "Some of these results are doubtful; see the notes after them.", "values": {"magnetic_order": "antiferromagnetic", "kind_of_order_is_decided_in_this_method": true, "net_moment_μB_per_formula_unit": 0.0, "site_moments_μB": {"Cr": [2.14, -2.14], "O": [0.06, -0.06, 0.0]}, "list_of_orders": [{"order": "the ground state's order (spins opposed in 2/3 of the Cr–Cr pairs at 3.65 Å and 2/3 at 5.16 Å)", "energy_meV_per_magnetic_atom": -54}, {"order": "spins opposed in all of the Cr–Cr pairs at 3.65 Å and none at 5.16 Å", "energy_meV_per_magnetic_atom": -54}, {"order": "spins opposed in 1/3 of the Cr–Cr pairs at 3.65 Å and 2/3 at 5.16 Å", "energy_meV_per_magnetic_atom": -40}, {"order": "spins opposed in half of the Cr–Cr pairs at 3.65 Å and half at 5.16 Å", "energy_meV_per_magnetic_atom": -40}, {"order": "parallel spins", "energy_meV_per_magnetic_atom": 0}]}, "structure": {"cell": {"a": 7.281}, "sites": [["Sr", "2a", 0, 0, 0], ["Cu", "6b", 0, 0.5, 0.5], ["Cr", "8c", 0.25, 0.25, 0.25], ["O", "24g", 0, 0.1752, 0.3131]], "relaxed_in": "r²SCAN+U (U = 1 eV on Cr)", "starting_structure": "a calculated one from the Alexandria database"}, "ground_state": {"method": "r²SCAN+U", "program": "dft", "energy_above_hull_meV_per_atom": 42}, "notes_on_the_results": {"notes": ["By their coarse meshes of k-points, the list's energies can be several meV off.", "Spins are opposed in 2/3 of the Cr–Cr pairs at 3.64 Å and in 2/3 at 5.15 Å. The spins form alternating (110) layers, 2.6 Å apart.", "This is the lowest state found from 18 collinear starts. The list's distances and energies, per Cr, are from rougher runs with fewer k-points, on the structure relaxed from parallel spins. With the two compared states relaxed and with the full k-points, this state lies 60 meV per Cr below parallel spins. The list leaves out further states, from −26 up.", "In its magnetic order, a distortion strains the crystal by up to 0.6%, which is averaged out in the structure that is given.", "The electrons with a U may settle in several states, and this is the lowest that a search found in this cell.", "The crystal comes out as a metal with its U, which suits insulators: a U favours moments, and an order of charges or orbitals that would open a gap can be missed."]}}